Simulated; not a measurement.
{"formula": "Ba2CaReO6", "space_group": "Fm-3m", "property": "plasma frequency and Fermi velocity", "method": {"name": "r²SCAN", "program": "The DFT code and BoltzTraP2 26.3.1", "known_error": "In our tests on 28 metals, its plasma frequencies missed the measured ones by 13% in the median and were mostly too high, most of all in the magnets Fe and FeSn, at 1.7 and 2.6 times the measured."}, "notes": ["BoltzTraP2 interpolated the bands from 328 irreducible k-points. The sums over the Fermi surface are at 300 K, without spin–orbit coupling. The plasma frequency is Drude's, unscreened. All electrons are taken to have one mean free path λ, which isn't calculated. Correlations that make electrons heavier are left out.", "These are the figures of the magnetic order that is given, and can change much with that order.", "The remaining notes are on the crystal's structure and ground state.", "Without a U, r²SCAN can turn an insulating oxide or halide with moments into a metal.", "The magnetic orders were compared without spin–orbit coupling, which is strong on Re, and can change which is lowest.", "r²SCAN can give a metal moments that are too large, or that the real one lacks, and can choose the wrong order."], "caution": "The crystal's structure or ground state is in some doubt; see the notes after the results.", "values": {"plasma_frequency_eV": 1.6, "rms_fermi_velocity_1e5_m_per_s": 1.98, "resistivity_times_mean_free_path_1e-16_ohm_m2": 41.6, "spin_polarisation_of_current_percent": 100}, "structure": {"cell": {"a": 8.373}, "sites": [["Ba", "8c", 0.25, 0.25, 0.25], ["Ca", "4a", 0, 0, 0], ["Re", "4b", 0.5, 0.5, 0.5], ["O", "24e", 0.2712, 0, 0]], "relaxed_in": "r²SCAN", "starting_structure": "a measured one from the Crystallography Open Database"}, "ground_state": {"method": "r²SCAN", "program": "dft", "energy_above_hull_meV_per_atom": 0, "magnetic_order": "ferromagnetic"}, "notes_on_the_results": {"notes": ["The mean plasma frequency is 1.60 eV for the majority spin and 0.03 eV for the minority spin, which add in squares. In these sums the two spins have 0.37 and 0.00 states per eV and atom. With one relaxation time, the current's spin polarisation is 100%, in favour of the majority spin.", "The remaining notes are on the crystal's structure and ground state.", "The Re ions lie on a symmetry axis and, by a rough count from the net moment, may have their d level partly filled. Uniform strains that split it led to no clearly lower state, but no run started from a Jahn–Teller distortion that alternates from ion to ion. So r²SCAN could have missed a gap that needs such a distortion, or an order of the orbitals or charges."]}, "run_times": {"this_property": ["r²SCAN single point with band energies, 7 runs (10 atoms, 1,024 k-points, spin-polarised): from 9 s (bands at 29 k-points) to 22 s (bands at 320 k-points) on 16 vCPUs (AMD EPYC), summing to 1.9 min.", "BoltzTraP2, band interpolation and Boltzmann transport, 4 runs (10 atoms, 6 bands): from 4 s (29 irreducible k-points) to 6 s (328 irreducible k-points) on 4 vCPUs (AMD EPYC), summing to 18 s.", "Together these used 32 vCPU-minutes."]}}